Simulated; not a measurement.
{"material": "amorphous SiO₂/largely crystalline HfO₂ with an oxide layer of 75% Zr and 25% Al", "family": "dipole layers between amorphous silica and largely crystalline hafnia", "design": {"dopant": "Zr", "codopant": "Al", "share": 25}, "added_cations_1e14_per_cm2": {"Al": 1.81, "Zr": 5.44}, "method": "Learned potentials made this structure. NEP89 quenched the two films, and PET-MAD relaxed them, and then, with every mass set to 25 u, melted the middle of the stack at 5000 K, held it at 3200 K for 4.5 ps, cooled it to 1400 K in 9 ps and then to 100 K, and relaxed it. r²SCAN at 500 eV (PAW, Γ point, dipole correction) then relaxed it for up to 12 steps, towards 0.12 eV/Å. Atoms tagged 0 stayed where the potentials put them, and those tagged 2 moved as one body. The undoped stacks' and crystalline oxides' values were calculated beforehand in the DFT code, with the same PAW files. A threshold shift is the vacuum step of a blank, which is the same stack with a layer of HfO₂, less this stack's.", "check_against_measurements": "This method missed its check: for six elements, differences between mean shifts were 0.32 V off, where 0.25 was allowed and predicting no change gives 0.44. That supports a large change's direction, and not its size. The other quantities are unchecked. Measured with Al alone, in other stacks: +40 mV for each 10¹⁴/cm² (Suarez-Segovia et al., IEEE Electron Device Letters), and +0.12 V for 0.56 nm of its oxide (Zheng et al., IEEE Transactions on Electron Devices, 2022). No measured shift was compared for Zr.", "limits": "There is no silicon channel, gate metal or fixed charge, and the layer was put at the interface by hand. The potentials have no explicit long-range electrostatics. PET-MAD's energies favour large dipoles more than r²SCAN's do, so it probably exaggerates differences between layers. The slab's free faces can set its gap. The melt's height is fixed by an assumed volume for each oxide, which the added thickness mostly repeats.", "note": "This is one small glass. Its step scatters from glass to glass by 0.6 to 1.2 V, depending on the layer, so only the mean of many is a prediction. A state's shares are as the DFT code divides it among the atoms, and another division would give other shares.", "zero_of_the_shifts": "The blank only adds HfO₂ to HfO₂, which should shift nothing, yet its vacuum step lies 0.26 ± 0.05 V from that of the stack with no layer, for an unknown cause. So the zero of these shifts is unsure by about that much, and those from the blank were mostly more negative than the measured ones. This layer's mean shift is negative from the blank and positive from the stack with no layer, so the calculation doesn't show which way it moves a threshold.", "threshold_shift_of_all_cells_V": {"mean": -0.049, "standard_error": 0.066, "cells": 128, "mean_from_the_stack_with_no_layer": 0.216}, "r2SCAN": {"vacuum_step_hafnia_less_silica_eV": -2.078, "slab_gap_eV": 4.225, "highest_filled_state_shares": {"Si": 0.02, "O": 0.96, "Hf": 0.01, "Al": 0.0, "Zr": 0.02}, "lowest_empty_state_shares": {"Si": 0.0, "O": 0.4, "Hf": 0.6, "Al": 0.0, "Zr": 0.0}, "threshold_shift_V": 0.682, "largest_force_left_eV_per_angstrom": 0.082, "dopants": {"Al": {"effective_coordination_number": 4.39, "oxygen_bond_angstrom": 1.813, "share_of_its_oxygens_on_Si": 0.11, "share_of_its_oxygens_on_Hf": 0.67}, "Zr": {"effective_coordination_number": 4.66, "oxygen_bond_angstrom": 2.06, "share_of_its_oxygens_on_Si": 0.48, "share_of_its_oxygens_on_Hf": 0.44}}, "Si_O_Si_bridges": 41, "oxygens_on_one_Si": 14, "O_O_bonds": 0}, "structure_from_the_learned_potentials": {"cell_angstrom": [10.5, 10.5, 29.0], "elements": "Si O O Si O O O O O O O O O O Si O O O O Si O Si O Si O O O Si O O Si O Si Si O O O O O Si O O Si Si Si Si Si O O O O O O Si Si O O O Si Si Si Si O O O O O O Si Si O O O O Hf O O Hf Hf O O Hf O O O O O Hf Hf O O Hf Hf O O Hf O O O O O Hf O O O Hf Hf Hf O O Hf O O O Hf O O O O O O O O Hf O Hf Hf Hf Hf O O O O O O O O Hf Hf Hf Hf O O O O Al O Zr O Zr O O O O O O Zr Zr Zr O Zr O O Al O O O", "tags": "10011111001101001000000010101101100110010001010000011001001111001111100122122122222111111222112121112121222112121222112211221121211122121222111111111111111111111111111", "positions_angstrom": [[5.766, 5.307, 9.947], [6.033, 1.217, 6.353], [3.886, 8.082, 8.669], [4.636, 4.241, 12.489], [2.018, 10.15, 11.12], [0.791, 4.68, 12.163], [0.015, 0.122, 9.587], [7.081, 4.387, 9.973], [4.447, 2.524, 8.079], [1.002, 2.716, 5.316], [1.487, 2.017, 12.261], [7.215, 1.856, 10.706], [8.086, 0.843, 8.038], [1.374, 8.078, 9.74], [3.244, 1.565, 8.609], [6.092, 9.52, 7.885], [3.134, 3.874, 13.028], [9.304, 9.105, 8.087], [6.905, 5.936, 6.081], [1.547, 9.244, 5.92], [5.449, 5.414, 8.332], [9.769, 4.477, 8.548], [0.288, 3.91, 7.448], [2.596, 6.413, 6.043], [7.835, 8.501, 12.459], [10.462, 9.365, 5.64], [8.164, 9.918, 10.344], [6.982, 0.121, 7.055], [8.946, 3.446, 11.588], [4.606, 4.587, 10.879], [2.14, 1.703, 5.931], [8.829, 5.894, 12.283], [2.054, 10.434, 16.116], [4.805, 9.402, 8.856], [7.857, 9.764, 5.986], [9.032, 3.083, 8.986], [0.61, 3.297, 14.257], [8.753, 5.523, 7.858], [1.642, 5.239, 5.444], [2.538, 1.134, 11.431], [5.622, 3.816, 6.18], [9.032, 7.354, 6.024], [8.516, 5.862, 6.294], [8.794, 9.626, 11.835], [4.952, 2.414, 6.528], [0.761, 9.416, 10.455], [9.152, 8.893, 6.452], [4.192, 6.049, 6.023], [2.104, 0.169, 5.379], [2.278, 7.878, 5.338], [9.487, 4.816, 5.433], [2.796, 1.979, 10.074], [10.239, 8.899, 11.582], [5.515, 5.344, 6.696], [2.284, 7.912, 8.42], [5.161, 9.618, 10.452], [2.138, 6.531, 7.598], [2.01, 1.713, 7.567], [8.983, 10.365, 9.037], [1.558, 3.494, 12.954], [9.823, 4.874, 11.53], [8.015, 3.126, 10.226], [3.814, 0.082, 8.447], [1.738, 9.137, 7.523], [10.176, 5.177, 9.955], [8.994, 0.486, 12.695], [4.552, 8.831, 12.965], [3.942, 0.836, 12.147], [4.987, 10.088, 12.01], [0.465, 4.179, 5.858], [3.65, 2.209, 5.581], [0.399, 10.29, 16.348], [7.332, 10.098, 23.618], [2.084, 3.087, 23.635], [7.654, 8.323, 19.597], [2.084, 10.092, 23.623], [4.527, 6.584, 23.684], [2.221, 8.446, 19.606], [5.956, 3.087, 22.144], [9.771, 3.091, 23.681], [7.331, 3.094, 23.611], [0.711, 10.092, 22.151], [9.773, 6.594, 23.675], [8.234, 9.831, 15.577], [7.136, 5.06, 14.964], [8.858, 6.586, 19.737], [3.356, 2.799, 18.896], [7.135, 0.922, 16.215], [7.775, 4.756, 19.619], [2.084, 6.594, 23.634], [4.527, 3.082, 23.679], [0.713, 3.094, 22.16], [2.272, 4.728, 19.451], [6.16, 9.95, 19.912], [10.096, 4.842, 21.866], [4.792, 9.929, 18.279], [2.12, 8.34, 21.672], [8.945, 8.377, 17.954], [6.444, 8.305, 17.812], [6.246, 3.191, 19.919], [7.368, 8.342, 21.666], [10.248, 6.558, 18.152], [10.094, 8.343, 21.86], [0.913, 8.315, 18.114], [2.123, 4.844, 21.678], [8.626, 8.342, 23.248], [3.376, 1.335, 23.257], [7.425, 1.263, 19.509], [1.302, 6.584, 20.033], [7.37, 4.85, 21.662], [2.214, 1.284, 19.47], [4.527, 10.084, 23.682], [9.325, 4.627, 18.26], [9.773, 10.092, 23.674], [8.623, 1.342, 23.245], [7.367, 1.343, 21.66], [0.936, 10.021, 20.015], [6.24, 6.676, 19.982], [10.095, 1.345, 21.861], [4.84, 1.335, 21.86], [3.854, 8.03, 18.495], [5.707, 1.246, 18.099], [4.845, 4.838, 21.869], [3.376, 8.334, 23.257], [8.746, 2.794, 19.658], [5.212, 6.593, 18.086], [8.623, 4.842, 23.249], [10.129, 10.04, 18.321], [5.957, 10.088, 22.149], [0.953, 3.227, 19.96], [8.374, 0.691, 17.75], [6.607, 7.686, 14.583], [2.12, 1.347, 21.672], [4.843, 8.336, 21.866], [9.149, 6.395, 16.372], [7.333, 6.593, 23.628], [7.084, 2.876, 17.05], [0.714, 6.593, 22.157], [5.962, 6.588, 22.154], [3.379, 4.835, 23.262], [5.182, 3.366, 17.978], [8.722, 10.087, 19.905], [5.465, 10.056, 16.094], [4.778, 6.715, 16.053], [3.499, 10.198, 19.851], [5.375, 5.239, 15.134], [0.497, 1.406, 18.423], [7.36, 1.832, 12.729], [8.15, 2.042, 14.788], [4.673, 8.563, 14.917], [9.944, 2.882, 16.649], [6.267, 0.226, 12.782], [6.189, 6.616, 10.817], [4.161, 5.122, 18.857], [2.834, 9.163, 15.488], [1.932, 1.226, 15.16], [8.313, 4.281, 16.302], [7.853, 8.036, 16.119], [7.063, 6.755, 12.63], [5.785, 3.163, 12.862], [10.432, 1.681, 15.143], [1.281, 5.224, 17.877], [2.85, 0.224, 17.558], [10.163, 2.99, 18.534], [4.73, 3.997, 16.199], [5.079, 5.582, 13.382], [6.732, 5.15, 17.876]]}, "structure_after_r2SCAN": {"cell_angstrom": [10.5, 10.5, 29.0], "elements": "Si O O Si O O O O O O O O O O Si O O O O Si O Si O Si O O O Si O O Si O Si Si O O O O O Si O O Si Si Si Si Si O O O O O O Si Si O O O Si Si Si Si O O O O O O Si Si O O O O Hf O O Hf Hf O O Hf O O O O O Hf Hf O O Hf Hf O O Hf O O O O O Hf O O O Hf Hf Hf O O Hf O O O Hf O O O O O O O O Hf O Hf Hf Hf Hf O O O O O O O O Hf Hf Hf Hf O O O O Al O Zr O Zr O O O O O O Zr Zr Zr O Zr O O Al O O O", "tags": "10011111001101001000000010101101100110010001010000011001001111001111100122122122222111111222112121112121222112121222112211221121211122121222111111111111111111111111111", "positions_angstrom": [[5.715, 5.303, 9.919], [6.033, 1.217, 6.353], [3.886, 8.082, 8.669], [4.517, 4.178, 12.347], [2.116, 10.082, 10.982], [0.743, 4.596, 12.166], [0.043, 0.115, 9.568], [7.034, 4.391, 10.042], [4.447, 2.524, 8.079], [1.002, 2.716, 5.316], [1.416, 1.887, 12.154], [7.193, 1.825, 10.624], [8.086, 0.843, 8.038], [1.33, 8.024, 9.717], [3.244, 1.565, 8.609], [6.092, 9.52, 7.885], [3.057, 3.736, 12.924], [9.304, 9.105, 8.087], [6.905, 5.936, 6.081], [1.547, 9.244, 5.92], [5.449, 5.414, 8.332], [9.769, 4.477, 8.548], [0.288, 3.91, 7.448], [2.596, 6.413, 6.043], [7.919, 8.48, 12.476], [10.462, 9.365, 5.64], [8.244, 9.963, 10.404], [6.982, 0.121, 7.055], [8.908, 3.407, 11.556], [4.505, 4.582, 10.766], [2.14, 1.703, 5.931], [8.808, 5.87, 12.231], [1.949, 10.117, 15.825], [4.805, 9.402, 8.856], [7.857, 9.764, 5.986], [8.987, 3.1, 8.95], [0.514, 3.084, 14.158], [8.753, 5.523, 7.858], [1.642, 5.239, 5.444], [2.57, 1.059, 11.401], [5.622, 3.816, 6.18], [9.032, 7.354, 6.024], [8.516, 5.862, 6.294], [8.871, 9.635, 11.889], [4.952, 2.414, 6.528], [0.79, 9.398, 10.413], [9.152, 8.893, 6.452], [4.192, 6.049, 6.023], [2.104, 0.169, 5.379], [2.278, 7.878, 5.338], [9.487, 4.816, 5.433], [2.883, 1.969, 10.103], [10.334, 8.958, 11.633], [5.515, 5.344, 6.696], [2.284, 7.912, 8.42], [5.206, 9.63, 10.428], [2.138, 6.531, 7.598], [2.01, 1.713, 7.567], [9.001, 10.371, 9.034], [1.476, 3.349, 12.889], [9.796, 4.828, 11.51], [7.976, 3.12, 10.185], [3.814, 0.082, 8.447], [1.738, 9.137, 7.523], [10.181, 5.154, 9.956], [9.085, 0.485, 12.813], [4.632, 8.678, 12.836], [3.918, 0.73, 12.21], [4.998, 10.022, 11.99], [0.465, 4.179, 5.858], [3.65, 2.209, 5.581], [0.298, 9.992, 16.066], [7.334, 9.806, 23.322], [2.086, 2.794, 23.34], [7.644, 8.043, 19.31], [2.087, 9.799, 23.328], [4.53, 6.291, 23.389], [2.187, 8.146, 19.305], [5.959, 2.795, 21.848], [9.774, 2.798, 23.386], [7.334, 2.802, 23.316], [0.714, 9.8, 21.856], [9.776, 6.302, 23.38], [8.15, 9.649, 15.284], [7.096, 4.764, 14.717], [8.835, 6.272, 19.4], [3.313, 2.514, 18.609], [7.025, 0.664, 15.984], [7.783, 4.439, 19.313], [2.086, 6.302, 23.338], [4.53, 2.789, 23.384], [0.716, 2.801, 21.865], [2.237, 4.434, 19.146], [6.141, 9.663, 19.621], [10.099, 4.549, 21.57], [4.747, 9.637, 18.016], [2.123, 8.047, 21.376], [8.93, 8.092, 17.672], [6.442, 8.008, 17.526], [6.227, 2.895, 19.655], [7.371, 8.049, 21.371], [10.229, 6.251, 17.809], [10.097, 8.051, 21.564], [0.882, 8.023, 17.819], [2.126, 4.552, 21.383], [8.629, 8.05, 22.953], [3.378, 1.042, 22.961], [7.38, 1.004, 19.212], [1.286, 6.288, 19.742], [7.372, 4.557, 21.367], [2.176, 0.997, 19.171], [4.529, 9.792, 23.386], [9.328, 4.306, 17.93], [9.776, 9.8, 23.379], [8.626, 1.05, 22.95], [7.369, 1.05, 21.364], [0.918, 9.721, 19.731], [6.223, 6.408, 19.716], [10.098, 1.053, 21.566], [4.843, 1.043, 21.565], [3.836, 7.744, 18.227], [5.621, 0.96, 17.82], [4.848, 4.546, 21.573], [3.378, 8.041, 22.962], [8.739, 2.495, 19.375], [5.209, 6.306, 17.863], [8.626, 4.549, 22.953], [10.092, 9.754, 18.06], [5.96, 9.795, 21.854], [0.925, 2.936, 19.654], [8.274, 0.335, 17.499], [6.548, 7.422, 14.447], [2.122, 1.054, 21.376], [4.846, 8.043, 21.571], [9.129, 6.121, 16.071], [7.336, 6.301, 23.332], [7.1, 2.564, 16.98], [0.717, 6.3, 21.861], [5.965, 6.296, 21.859], [3.381, 4.543, 22.966], [5.135, 3.083, 17.732], [8.708, 9.79, 19.646], [5.348, 9.743, 15.871], [4.717, 6.387, 15.866], [3.461, 9.922, 19.558], [5.36, 4.964, 14.933], [0.452, 1.097, 18.157], [7.251, 1.845, 12.643], [7.946, 1.981, 14.658], [4.558, 8.23, 14.756], [9.838, 2.445, 16.359], [6.285, 0.171, 12.756], [6.113, 6.639, 10.75], [4.141, 4.829, 18.604], [2.709, 8.811, 15.235], [1.812, 0.849, 14.787], [8.272, 3.903, 16.013], [7.893, 7.818, 15.862], [7.042, 6.746, 12.513], [5.666, 3.085, 12.696], [10.322, 1.302, 14.734], [1.282, 4.944, 17.562], [2.755, -0.07, 17.258], [10.122, 2.664, 18.202], [4.743, 3.648, 15.924], [4.98, 5.486, 13.249], [6.702, 4.864, 17.614]]}, "run_times": ["melt and quench of 2 cells with the learned potential PET-MAD, 64 runs (167 atoms): 2,811 to 7,148 s each on 4 vCPUs (AMD EPYC, Intel Xeon).", "r²SCAN relaxation, 128 runs (167 atoms): 130 to 963 s each on 16 vCPUs (AMD EPYC, Intel Xeon).", "HSE06 single point, 4 runs (167 atoms): 444 to 1,041 s each on 16 vCPUs (AMD EPYC, Intel Xeon)."]}